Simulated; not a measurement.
{"formula": "CsHgVBr6", "space_group": "C2", "property": "effective masses", "method": {"name": "r²SCAN+U+rVV10 without spin–orbit coupling or phonons, as the bare bands' conductivity masses, averaged over each edge's carriers at 300 K", "program": "The DFT code and BoltzTraP2 26.3.1"}, "notes": ["A carrier's mass is the harmonic mean over directions.", "The distance to the next band is the least at one k-point, among the states within 0.1 eV of the edge.", "The masses are averaged over magnetic domains.", "Spin–orbit coupling on its heavy atoms can change the masses markedly.", "The moments are held in their order, which a real crystal may have lost at 300 K. Another order, even of nearly the same energy, can halve or double a heavy mass.", "Values are capped at 50 mₑ. A heavier mass is only rough, and the interpolation's noise can make it far too light.", "These masses can depend strongly on the U, and with the same U two codes differed by a quarter in one of our tests. Real carriers in such a crystal may hop as small polarons, which are left out.", "The remaining notes are on the crystal's structure and ground state.", "In our tests on five chlorides and bromides, the gap in r²SCAN with a U was up to 1.5 eV too narrow.", "r²SCAN+U+rVV10 can choose the wrong magnetic order, or give one to a crystal that really has none.", "With a U, an order of the d orbitals can distort a crystal far more than it really does."], "caution": "Some of these results are doubtful; see the notes after them.", "values": {"electron_mass_mₑ": 15, "electron_masses_by_direction_mₑ": {"along b": 8.9, "at 13° from the normal to the bc plane": 15, "at 13° from c": "over 50"}, "electron_density_of_states_mass_mₑ": 7.1, "effective_density_of_conduction_states_at_300_K_per_cm3": 4.8e+20, "distance_to_the_next_conduction_band_of_its_spin_eV": 1.1, "hole_mass_mₑ": 16, "hole_masses_by_direction_mₑ": {"along b": 7.3, "normal to the bc plane": 21, "along c": "over 50"}, "hole_density_of_states_mass_mₑ": 9.9, "effective_density_of_valence_states_at_300_K_per_cm3": 7.9e+20, "distance_to_the_next_valence_band_of_its_spin_eV": 0.02}, "structure": {"cell": {"a": 7.054, "b": 11.933, "c": 7.924, "beta": 91.45}, "sites": [["Cs", "2a", 0, 0, 0], ["Hg", "2b", 0, 0.3262, 0.5], ["V", "2b", 0, 0.6664, 0.5], ["Br", "4c", 0.1231, 0.5082, 0.6948], ["Br", "4c", 0.1626, 0.8045, 0.6943], ["Br", "4c", 0.2056, 0.1722, 0.6876]], "relaxed_in": "r²SCAN+U+rVV10 (U = 1 eV on V)", "starting_structure": "a calculated one from the Alexandria database"}, "ground_state": {"method": "r²SCAN+U+rVV10", "program": "dft", "energy_above_hull_meV_per_atom": 75, "magnetic_order": "antiferromagnetic"}, "notes_on_the_results": {"notes": ["Electrons: 8.91 mₑ along b, 14.7 at 13° from the normal to the bc plane and 67 at 13° from c, with a harmonic mean of 15.4. Their density-of-states mass, with all bands and valleys, is 7.13 mₑ. At the edge's own wavevector, the next band of its spin lies 1.11 eV higher. Among the states within 0.1 eV of the edge, that vertical distance falls to about 1.10 eV.", "Holes: 7.27 mₑ along b, 21.1 normal to the bc plane and 140 along c, with a harmonic mean of 15.6. Their density-of-states mass, with all bands and valleys, is 9.95 mₑ. At the edge's own wavevector, the next band of its spin lies 0.11 eV lower. Among the states within 0.1 eV of the edge, that vertical distance falls to about 0.02 eV.", "The gap of these bands, 1.40 eV, is well under HSE06's, 2.43, but HSE06 can overstate the gaps of such compounds, so either may be the nearer.", "The magnetic cell is twice as large as the crystal's primitive cell. That folds the bands, so the next band can be the same one, brought from another wavevector.", "The remaining notes are on the crystal's structure and ground state.", "The crystal's relaxation began in space group P312 with 9 atoms in the primitive cell, and didn't keep that symmetry."], "on_the_method": {"known_error": "We have no test on magnets or on bands as narrow as its electrons' and holes', whose masses depend strongly on the functional and the U, and whose real carriers often hop as small polarons."}}, "run_times": {"this_property": ["r²SCAN+U+rVV10 single point with band energies, 5 runs (18 atoms, 64 k-points, spin-polarised): from 65 s (bands at 21 k-points) to 4.2 min (bands at 256 k-points) on 16 vCPUs, summing to 11 min.", "BoltzTraP2, band interpolation and Boltzmann transport (18 atoms, 14 bands, 291 irreducible k-points): 9 s on 4 vCPUs (AMD EPYC).", "Together these used 2.8 vCPU-hours."]}}